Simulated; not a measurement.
{"material": "WIr₃ on 3C-SiC(001)", "family": "contacts to silicon carbide", "design": {"semiconductor": "3C-SiC", "face": "(001)", "contact": "WIr3"}, "name": "WIr₃ on 3C-SiC(001)", "semiconductor": "3C-SiC", "semiconductor_face": "(001)", "contact": "WIr3", "contact_structure": "relaxed from COD 1538094", "contact_space_group": "P6_3/mmc", "spin": "none, so any magnetic order is left out", "terminating_element": null, "segregated_element": null, "method": "Periodic cells of alternating semiconductor and contact, each with two interfaces and its own orientation of the contact, which takes the strain. The learned potential PET-MAD chose each cell's endings and arrangement. Our DFT code then relaxed all but the semiconductor's middle in r²SCAN (PAW, 480 eV). A barrier joins r²SCAN's Fermi level to the bulk's HSE06 band edges through the electrostatic potential in that middle, with spin–orbit coupling in the valence edge. It and the interface energy are means of the cell's two interfaces. The interface energy is against the bulk semiconductor and the strained contact, whose strain energy is the learned potential's, at the chemical potentials given, which are in the middle of any range that is left free, and against the pure element for any added atoms. That with no reservoir has each cell at the potentials that favour it least, of those that the two crystals allow. A relaxation has settled once its forces are under 0.12 eV/Å and the next step promises under 0.03 eV, or once they are under 0.35 eV/Å and two steps have gained under 0.03 eV.", "check_against_measurements": {"summary": "This method failed its comparison with measurements on such contacts. Against 8 published barriers of cleanly laid or reacted contacts on bare 6H-SiC, it was 0.39 eV off (root mean square), and 0.18 eV too high on average. Seven more, on oxygen-covered 3C-SiC, were 0.71 eV too low. Over all 15, the difference between two contacts was 0.51 eV off, which is worse than the 0.41 eV of predicting none, and had the right sign in only 12 of 23 pairs that differ by 0.2 eV or more. Most compounds, and interface energies, are unchecked. The calculated gaps are 0.11 to 0.14 eV under the measured ones in Hara's thesis (Kyoto University). So these values are this method's, and aren't known to be a real contact's.", "properties": {}}, "notes": ["every interface is clean and at 0 K; the search lets the outer 3 to 4 Å of each crystal mix, which for a reactive metal can take up most or all of the contact, as that may be only 11 Å thick", "the search is short and can miss the lowest arrangement, and the barriers have no image lowering or band bending", "the k-mesh is shifted to leave out the zone's centre, so states at a band's very edge aren't sampled; a negative barrier means that the Fermi level lies in the band, and its size is rough", "VASP supplied the band edges' small steps from the k-mesh to the true extrema, and the spin–orbit shift"], "electron_barrier_eV": 0.76, "hole_barrier_eV": 1.46, "hse06_band_gap_eV": 2.22, "interface_energy_J_per_m2": 1.65, "interface_energy_with_no_reservoir_J_per_m2": 2.05, "values_are": "means over the cells", "cells_without_a_result": 0, "barrier_standard_error_eV": 0.19, "barrier_standard_error_is": "from the 0.27 eV by which such a contact's cells usually scatter", "chemical_potentials_against_the_elements_eV": {"Si": -0.36, "C": -0.36, "W": -0.73, "Ir": -0.24}, "cells": [{"contact_face": "(10-10)", "contact_strains_percent": [7.0, -2.5], "area_angstrom2": 75.8, "formula": "C72Ir54Si80W18", "electron_barrier_eV": 0.62, "hole_barrier_eV": 1.6, "interface_energy_J_per_m2": 1.87, "k_mesh": [4, 2, 1], "largest_force_eV_per_angstrom": 0.053, "relaxation_settled": true, "thickest_mixed_layer_angstrom": 0.0, "contact_atoms": 72, "contact_atoms_over_3.6_angstrom_from_the_semiconductors": 48, "structure_from_the_learned_potential": {"lattice_angstrom": [[3.079, 6.157, 0.0], [-9.236, 6.157, 0.0], [2.805, -5.622, 35.785]], "species": ["Ir", "Ir", "Ir", "Ir", "Ir", "Ir", "W", "Ir", "Ir", "W", "W", "Ir", "Ir", "W", "Ir", "Ir", "W", "W", "Ir", "Ir", "Ir", "Ir", "Ir", "Ir", "Si", "Si", "Si", "Si", "Si", "Si", "Si", "Si", "C", "C", "C", "C", "C", "C", "C", "C", "Si", "Si", "Si", "Si", "Si", "Si", "Si", "Si", "C", "C", "C", "C", "C", "C", "C", "C", "Si", "Si", "Si", "Si", "Si", "Si", "Si", "Si", "C", "C", "C", "C", "C", "C", "C", "C", "Si", "Si", "Si", "Si", "Si", "Si", "Si", "Si", "C", "C", "C", "C", "C", "C", "C", "C", "Si", "Si", "Si", "Si", "Si", "Si", "Si", "Si", "C", "C", "C", "C", "C", "C", "C", "C", "Si", "Si", "Si", "Si", "Si", "Si", "Si", "Si", "C", "C", "C", "C", "C", "C", "C", "C", "Si", "Si", "Si", "Si", "Si", "Si", "Si", "Si", "C", "C", "C", "C", "C", "C", "C", "C", "Si", "Si", "Si", "Si", "Si", "Si", "Si", "Si", "C", "C", "C", "C", "C", "C", "C", "C", "Si", "Si", "Si", "Si", "Si", "Si", "Si", "Si", "C", "C", "C", "C", "C", "C", "C", "C", "Si", "Si", "Si", "Si", "Si", "Si", "Si", "Si", "Ir", "Ir", "Ir", "Ir", "Ir", "Ir", "Ir", "W", "W", "Ir", "W", "Ir", "Ir", "Ir", "Ir", "W", "W", "W", "Ir", "Ir", "Ir", "Ir", "Ir", "Ir", "Ir", "Ir", "Ir", "Ir", "Ir", "Ir", "Ir", "Ir", "Ir", "W", "W", "W", "W", "W", "W", "Ir", "Ir", "Ir", "Ir", "Ir", "Ir", "Ir", "Ir", "Ir"], "cartesian_positions_angstrom": [[-4.847, 9.748, -15.252], [-7.471, 8.724, -15.252], [-0.282, 6.683, -15.275], [-2.801, 5.634, -15.272], [-5.396, 4.652, -15.246], [-0.762, 1.505, -15.245], [-3.079, 3.079, -14.535], [-2.565, 8.233, -14.55], [-0.515, 4.082, -14.546], [-5.124, 7.205, -14.424], [2.046, 5.109, -14.422], [-7.698, 6.158, -14.441], [-6.154, 9.239, -12.962], [-1.539, 6.161, -12.98], [1.034, 7.16, -12.852], [-4.111, 5.157, -12.851], [0.5, 2.017, -12.811], [-3.581, 10.303, -12.809], [-1.236, 8.748, -12.271], [-1.844, 3.566, -12.267], [0.604, 4.615, -12.161], [-3.682, 7.704, -12.159], [-6.407, 6.778, -12.048], [-5.91, 11.698, -12.046], [-1.235, 1.523, -10.559], [-4.922, 4.639, -10.561], [-1.163, 4.683, -10.372], [-1.915, 7.641, -10.371], [-7.807, 7.701, -10.324], [-4.508, 10.779, -10.323], [-4.842, 7.642, -10.233], [1.757, 4.68, -10.231], [-1.472, 3.084, -9.359], [-1.608, 9.239, -9.357], [-1.54, 6.162, -9.307], [-4.672, 6.077, -9.241], [1.591, 6.246, -9.24], [-4.687, 9.23, -9.222], [-7.627, 9.25, -9.22], [-7.697, 6.161, -9.18], [-3.079, 3.083, -8.3], [-3.104, 6.108, -8.202], [0.024, 6.214, -8.201], [0.027, 3.095, -8.181], [-3.106, 9.226, -8.18], [-6.17, 6.137, -8.113], [0.012, 0.027, -8.112], [-6.157, 9.239, -8.091], [-3.076, 4.583, -7.127], [-0.002, 7.738, -7.127], [0.001, 4.652, -7.114], [-3.08, 7.668, -7.114], [-6.17, 4.588, -7.059], [0.011, 1.576, -7.059], [-6.167, 10.791, -7.038], [-6.149, 7.687, -7.038], [-1.54, 4.62, -6.015], [-1.538, 7.698, -6.016], [-4.612, 4.595, -6.0], [-1.545, 1.566, -5.999], [1.526, 4.635, -5.98], [-4.605, 7.682, -5.981], [-7.693, 7.706, -5.965], [-4.622, 10.769, -5.965], [1.532, 6.177, -4.904], [-1.541, 3.093, -4.905], [-4.615, 9.225, -4.892], [-7.697, 6.159, -4.89], [-7.7, 9.249, -4.892], [-1.54, 6.159, -4.917], [-4.617, 3.068, -4.905], [-4.611, 6.14, -4.904], [-6.157, 9.236, -3.81], [0.0, 0.0, -3.81], [-3.079, 6.157, -3.81], [-3.079, 9.236, -3.81], [-6.157, 6.157, -3.81], [0.0, 3.079, -3.81], [0.0, 6.157, -3.81], [-3.079, 3.079, -3.81], [-6.157, 10.775, -2.721], [0.0, 1.539, -2.721], [-3.079, 7.696, -2.721], [-6.157, 4.618, -2.721], [-6.157, 7.696, -2.721], [0.0, 4.618, -2.721], [0.0, 7.696, -2.721], [-3.079, 4.618, -2.721], [-4.618, 7.696, -1.633], [-4.618, 10.775, -1.633], [-1.539, 4.618, -1.633], [-1.539, 7.696, -1.633], [-4.618, 4.618, -1.633], [-7.696, 7.696, -1.633], [1.539, 4.618, -1.633], [-1.539, 1.539, -1.633], [-4.618, 9.236, -0.544], [-7.696, 6.157, -0.544], [-1.539, 6.157, -0.544], [-4.618, 3.079, -0.544], [-4.618, 6.157, -0.544], [1.539, 3.079, -0.544], [1.539, 6.157, -0.544], [-1.539, 3.079, -0.544], [-3.079, 6.157, 0.544], [-3.079, 9.236, 0.544], [0.0, 3.079, 0.544], [0.0, 6.157, 0.544], [-3.079, 3.079, 0.544], [-6.157, 6.157, 0.544], [-6.157, 9.236, 0.544], [0.0, 0.0, 0.544], [-3.079, 7.696, 1.633], [-6.157, 4.618, 1.633], [0.0, 4.618, 1.633], [0.0, 7.696, 1.633], [-3.079, 4.618, 1.633], [-6.157, 7.696, 1.633], [-6.157, 10.775, 1.633], [0.0, 1.539, 1.633], [-1.539, 4.618, 2.721], [-1.539, 7.696, 2.721], [-7.696, 7.696, 2.721], [1.539, 4.618, 2.721], [-1.539, 1.539, 2.721], [-4.618, 4.618, 2.721], [-4.618, 7.696, 2.721], [-4.618, 10.775, 2.721], [-1.539, 6.157, 3.81], [-4.618, 3.079, 3.81], [1.539, 3.079, 3.81], [1.539, 6.157, 3.81], [-1.539, 3.079, 3.81], [-4.618, 6.157, 3.81], [-4.618, 9.236, 3.81], [-7.696, 6.157, 3.81], [-0.004, 3.097, 4.884], [-0.004, 6.168, 4.908], [-6.152, 6.142, 4.903], [-6.155, 9.219, 4.885], [-9.236, 6.155, 4.884], [-3.081, 3.092, 4.909], [-3.077, 6.149, 4.914], [-3.074, 9.216, 4.903], [0.018, 1.557, 5.946], [-6.178, 10.756, 5.956], [-6.134, 4.589, 5.995], [-6.144, 7.686, 5.992], [-0.02, 4.626, 5.998], [-0.013, 7.721, 6.004], [-3.088, 7.681, 6.015], [-3.068, 4.62, 6.034], [-4.636, 10.721, 7.004], [-1.504, 1.588, 7.024], [-7.695, 7.725, 7.044], [1.525, 4.596, 7.056], [-1.561, 7.704, 7.117], [-4.624, 7.646, 7.118], [-4.6, 4.599, 7.134], [-1.528, 4.646, 7.148], [-7.683, 6.123, 8.012], [1.534, 6.185, 8.037], [-4.681, 9.219, 8.143], [-1.448, 3.074, 8.192], [1.527, 3.082, 8.209], [-1.55, 9.226, 8.242], [-1.551, 6.21, 8.257], [-4.616, 6.101, 8.273], [-9.219, 6.158, 8.976], [-6.255, 6.058, 9.243], [0.066, 6.436, 9.246], [-3.19, 9.299, 9.279], [-2.967, 2.825, 9.28], [-6.189, 9.094, 9.339], [0.048, 3.264, 9.442], [-3.051, 6.135, 9.505], [-6.691, 7.403, 11.06], [-2.311, 4.279, 11.066], [-3.968, 7.951, 11.076], [0.51, 5.105, 11.072], [-6.873, 4.63, 11.119], [-0.064, 0.068, 11.158], [-1.586, 9.204, 11.188], [-2.367, 1.565, 11.772], [-6.35, 9.884, 11.832], [0.183, 2.603, 11.816], [-4.545, 5.568, 11.934], [-1.747, 6.678, 11.929], [-5.402, 7.739, 13.444], [1.749, 5.659, 13.458], [-3.34, 3.626, 13.477], [-2.864, 8.744, 13.391], [-7.96, 6.726, 13.374], [-0.786, 4.628, 13.387], [-5.152, 10.328, 14.178], [-1.052, 2.061, 14.186], [1.524, 3.088, 14.19], [-0.496, 7.196, 14.215], [-5.647, 5.142, 14.242], [-3.112, 6.218, 14.244], [-2.073, 4.132, 15.781], [-4.15, 8.266, 15.786], [-0.03, 0.042, 15.781], [0.499, 5.136, 15.792], [-4.624, 3.077, 15.794], [-6.691, 7.198, 15.774], [-2.333, 1.562, 16.581], [-4.376, 5.671, 16.581], [-6.425, 9.776, 16.546], [-1.809, 6.684, 16.61], [-6.947, 4.644, 16.605], [0.227, 2.592, 16.582], [1.772, 5.68, 18.125], [-3.352, 3.613, 18.151], [-5.403, 7.716, 18.13], [-0.79, 4.65, 18.173], [-2.84, 8.738, 18.172], [-7.972, 6.696, 18.144], [-1.036, 2.07, 18.958], [-3.086, 6.163, 18.965], [-5.135, 10.266, 18.915], [-0.542, 7.222, 18.975], [-5.668, 5.162, 18.96], [1.514, 3.124, 18.906]]}, "structure_relaxed_in_r2scan": {"lattice_angstrom": [[3.079, 6.157, 0.0], [-9.236, 6.157, 0.0], [2.787, -5.638, 35.756]], "species": ["Ir", "Ir", "Ir", "Ir", "Ir", "Ir", "W", "Ir", "Ir", "W", "W", "Ir", "Ir", "W", "Ir", "Ir", "W", "W", "Ir", "Ir", "Ir", "Ir", "Ir", "Ir", "Si", "Si", "Si", "Si", "Si", "Si", "Si", "Si", "C", "C", "C", "C", "C", "C", "C", "C", "Si", "Si", "Si", "Si", "Si", "Si", "Si", "Si", "C", "C", "C", "C", "C", "C", "C", "C", "Si", "Si", "Si", "Si", "Si", "Si", "Si", "Si", "C", "C", "C", "C", "C", "C", "C", "C", "Si", "Si", "Si", "Si", "Si", "Si", "Si", "Si", "C", "C", "C", "C", "C", "C", "C", "C", "Si", "Si", "Si", "Si", "Si", "Si", "Si", "Si", "C", "C", "C", "C", "C", "C", "C", "C", "Si", "Si", "Si", "Si", "Si", "Si", "Si", "Si", "C", "C", "C", "C", "C", "C", "C", "C", "Si", "Si", "Si", "Si", "Si", "Si", "Si", "Si", "C", "C", "C", "C", "C", "C", "C", "C", "Si", "Si", "Si", "Si", "Si", "Si", "Si", "Si", "C", "C", "C", "C", "C", "C", "C", "C", "Si", "Si", "Si", "Si", "Si", "Si", "Si", "Si", "C", "C", "C", "C", "C", "C", "C", "C", "Si", "Si", "Si", "Si", "Si", "Si", "Si", "Si", "Ir", "Ir", "Ir", "Ir", "Ir", "Ir", "Ir", "W", "W", "Ir", "W", "Ir", "Ir", "Ir", "Ir", "W", "W", "W", "Ir", "Ir", "Ir", "Ir", "Ir", "Ir", "Ir", "Ir", "Ir", "Ir", "Ir", "Ir", "Ir", "Ir", "Ir", "W", "W", "W", "W", "W", "W", "Ir", "Ir", "Ir", "Ir", "Ir", "Ir", "Ir", "Ir", "Ir"], "cartesian_positions_angstrom": [[-4.85, 9.752, -15.269], [-7.461, 8.726, -15.271], [-0.27, 6.669, -15.275], [-2.819, 5.657, -15.275], [-5.409, 4.658, -15.283], [-0.75, 1.504, -15.282], [-3.079, 3.085, -14.526], [-2.586, 8.253, -14.553], [-0.488, 4.061, -14.549], [-5.119, 7.201, -14.407], [2.036, 5.12, -14.406], [-7.698, 6.164, -14.466], [-6.16, 9.243, -13.017], [-1.541, 6.158, -12.988], [1.046, 7.209, -12.89], [-4.131, 5.11, -12.896], [0.483, 2.029, -12.823], [-3.564, 10.289, -12.823], [-1.248, 8.738, -12.269], [-1.834, 3.579, -12.268], [0.575, 4.65, -12.179], [-3.657, 7.666, -12.181], [-6.414, 6.803, -12.044], [-5.898, 11.673, -12.036], [-1.223, 1.538, -10.542], [-4.937, 4.614, -10.541], [-1.188, 4.661, -10.36], [-1.889, 7.658, -10.36], [-7.785, 7.688, -10.317], [-4.524, 10.78, -10.315], [-4.83, 7.624, -10.251], [1.751, 4.689, -10.251], [-1.473, 3.077, -9.328], [-1.606, 9.236, -9.324], [-1.539, 6.158, -9.307], [-4.675, 6.069, -9.237], [1.596, 6.244, -9.236], [-4.686, 9.217, -9.229], [-7.628, 9.252, -9.23], [-7.696, 6.156, -9.161], [-3.079, 3.078, -8.274], [-3.107, 6.099, -8.197], [0.028, 6.215, -8.196], [0.035, 3.094, -8.174], [-3.114, 9.219, -8.172], [-6.167, 6.136, -8.107], [0.011, 0.02, -8.108], [-6.157, 9.235, -8.102], [-3.077, 4.584, -7.114], [-0.002, 7.73, -7.113], [0.005, 4.65, -7.109], [-3.084, 7.663, -7.108], [-6.174, 4.586, -7.056], [0.017, 1.571, -7.056], [-6.167, 10.784, -7.035], [-6.147, 7.687, -7.035], [-1.539, 4.619, -6.013], [-1.54, 7.694, -6.013], [-4.615, 4.595, -5.998], [-1.542, 1.562, -5.998], [1.528, 4.632, -5.979], [-4.607, 7.682, -5.979], [-7.69, 7.704, -5.964], [-4.624, 10.767, -5.964], [1.533, 6.174, -4.902], [-1.539, 3.09, -4.904], [-4.615, 9.225, -4.89], [-7.696, 6.157, -4.889], [-7.7, 9.246, -4.89], [-1.539, 6.157, -4.914], [-4.618, 3.066, -4.904], [-4.612, 6.14, -4.902], [-6.157, 9.236, -3.81], [0.0, 0.0, -3.81], [-3.079, 6.157, -3.81], [-3.079, 9.236, -3.81], [-6.157, 6.157, -3.81], [0.0, 3.079, -3.81], [0.0, 6.157, -3.81], [-3.079, 3.079, -3.81], [-6.157, 10.775, -2.721], [0.0, 1.539, -2.721], [-3.079, 7.696, -2.721], [-6.157, 4.618, -2.721], [-6.157, 7.696, -2.721], [0.0, 4.618, -2.721], [0.0, 7.696, -2.721], [-3.079, 4.618, -2.721], [-4.618, 7.696, -1.633], [-4.618, 10.775, -1.633], [-1.539, 4.618, -1.633], [-1.539, 7.696, -1.633], [-4.618, 4.618, -1.633], [-7.696, 7.696, -1.633], [1.539, 4.618, -1.633], [-1.539, 1.539, -1.633], [-4.618, 9.236, -0.544], [-7.696, 6.157, -0.544], [-1.539, 6.157, -0.544], [-4.618, 3.079, -0.544], [-4.618, 6.157, -0.544], [1.539, 3.079, -0.544], [1.539, 6.157, -0.544], [-1.539, 3.079, -0.544], [-3.079, 6.157, 0.544], [-3.079, 9.236, 0.544], [0.0, 3.079, 0.544], [0.0, 6.157, 0.544], [-3.079, 3.079, 0.544], [-6.157, 6.157, 0.544], [-6.157, 9.236, 0.544], [0.0, 0.0, 0.544], [-3.079, 7.696, 1.633], [-6.157, 4.618, 1.633], [0.0, 4.618, 1.633], [0.0, 7.696, 1.633], [-3.079, 4.618, 1.633], [-6.157, 7.696, 1.633], [-6.157, 10.775, 1.633], [0.0, 1.539, 1.633], [-1.539, 4.618, 2.721], [-1.539, 7.696, 2.721], [-7.696, 7.696, 2.721], [1.539, 4.618, 2.721], [-1.539, 1.539, 2.721], [-4.618, 4.618, 2.721], [-4.618, 7.696, 2.721], [-4.618, 10.775, 2.721], [-1.539, 6.157, 3.81], [-4.618, 3.079, 3.81], [1.539, 3.079, 3.81], [1.539, 6.157, 3.81], [-1.539, 3.079, 3.81], [-4.618, 6.157, 3.81], [-4.618, 9.236, 3.81], [-7.696, 6.157, 3.81], [-0.004, 3.099, 4.883], [-0.004, 6.171, 4.909], [-6.152, 6.144, 4.905], [-6.154, 9.222, 4.884], [-9.236, 6.157, 4.882], [-3.081, 3.094, 4.913], [-3.077, 6.153, 4.918], [-3.072, 9.221, 4.905], [0.019, 1.559, 5.936], [-6.176, 10.758, 5.948], [-6.13, 4.593, 5.996], [-6.14, 7.689, 5.987], [-0.021, 4.629, 5.992], [-0.013, 7.724, 6.005], [-3.086, 7.687, 6.013], [-3.067, 4.625, 6.037], [-4.635, 10.731, 6.997], [-1.498, 1.59, 7.012], [-7.694, 7.73, 7.034], [1.524, 4.601, 7.046], [-1.56, 7.706, 7.12], [-4.622, 7.661, 7.12], [-4.598, 4.611, 7.144], [-1.526, 4.649, 7.153], [-7.685, 6.131, 8.0], [1.541, 6.189, 8.02], [-4.684, 9.235, 8.14], [-1.447, 3.072, 8.184], [1.526, 3.082, 8.194], [-1.547, 9.226, 8.249], [-1.539, 6.219, 8.263], [-4.613, 6.119, 8.282], [-9.219, 6.168, 8.967], [-6.27, 6.11, 9.235], [0.098, 6.414, 9.242], [-3.2, 9.297, 9.273], [-2.954, 2.85, 9.292], [-6.201, 9.137, 9.346], [0.052, 3.26, 9.421], [-3.028, 6.16, 9.523], [-6.733, 7.409, 11.09], [-2.369, 4.3, 11.081], [-3.987, 7.967, 11.086], [0.514, 5.06, 11.058], [-6.866, 4.663, 11.096], [-0.083, 0.089, 11.132], [-1.616, 9.188, 11.164], [-2.396, 1.546, 11.738], [-6.32, 9.884, 11.815], [0.145, 2.599, 11.823], [-4.59, 5.546, 11.951], [-1.777, 6.686, 11.955], [-5.426, 7.751, 13.446], [1.747, 5.638, 13.441], [-3.356, 3.606, 13.474], [-2.858, 8.687, 13.376], [-7.992, 6.723, 13.336], [-0.796, 4.624, 13.336], [-5.185, 10.327, 14.201], [-1.068, 2.039, 14.19], [1.522, 3.071, 14.194], [-0.534, 7.196, 14.222], [-5.64, 5.138, 14.244], [-3.117, 6.197, 14.246], [-2.082, 4.1, 15.762], [-4.159, 8.247, 15.772], [-0.048, 0.018, 15.762], [0.466, 5.134, 15.764], [-4.646, 3.09, 15.785], [-6.698, 7.198, 15.756], [-2.337, 1.539, 16.569], [-4.39, 5.666, 16.586], [-6.455, 9.764, 16.548], [-1.83, 6.674, 16.594], [-6.961, 4.632, 16.574], [0.208, 2.58, 16.561], [1.759, 5.656, 18.098], [-3.367, 3.603, 18.115], [-5.425, 7.707, 18.103], [-0.82, 4.655, 18.129], [-2.845, 8.707, 18.13], [-7.991, 6.683, 18.114], [-1.059, 2.075, 18.924], [-3.106, 6.151, 18.946], [-5.182, 10.274, 18.901], [-0.552, 7.211, 18.944], [-5.679, 5.136, 18.932], [1.516, 3.089, 18.892]]}}, {"contact_face": "(11-21)", "contact_strains_percent": [2.0, -6.2], "area_angstrom2": 47.4, "formula": "C45Ir35Si52W11", "electron_barrier_eV": 0.9, "hole_barrier_eV": 1.32, "interface_energy_J_per_m2": 1.43, "k_mesh": [4, 4, 1], "largest_force_eV_per_angstrom": 0.08, "relaxation_settled": true, "thickest_mixed_layer_angstrom": 0.7, "contact_atoms": 46, "contact_atoms_over_3.6_angstrom_from_the_semiconductors": 26, "structure_from_the_learned_potential": {"lattice_angstrom": [[3.079, 6.157, 0.0], [-6.157, 3.079, 0.0], [-1.183, 2.124, 36.601]], "species": ["Ir", "Ir", "W", "Ir", "Ir", "W", "Si", "Ir", "Ir", "Ir", "Ir", "Si", "Si", "Si", "Si", "Si", "C", "C", "C", "C", "C", "Si", "Si", "Si", "Si", "Si", "C", "C", "C", "C", "C", "Si", "Si", "Si", "Si", "Si", "C", "C", "C", "C", "C", "Si", "Si", "Si", "Si", "Si", "C", "C", "C", "C", "C", "Si", "Si", "Si", "Si", "Si", "C", "C", "C", "C", "C", "Si", "Si", "Si", "Si", "Si", "C", "C", "C", "C", "C", "Si", "Si", "Si", "Si", "Si", "C", "C", "C", "C", "C", "Si", "Si", "Si", "Si", "Si", "C", "C", "C", "C", "C", "Si", "Si", "Si", "Si", "Si", "C", "C", "C", "C", "C", "Si", "Si", "Si", "Si", "Si", "Ir", "Ir", "Ir", "Ir", "Ir", "Si", "W", "W", "Ir", "W", "Ir", "Ir", "Ir", "Ir", "Ir", "W", "Ir", "Ir", "Ir", "W", "Ir", "Ir", "Ir", "W", "Ir", "Ir", "Ir", "W", "Ir", "Ir", "Ir", "W", "Ir", "Ir", "Ir", "W", "Ir"], "cartesian_positions_angstrom": [[-3.981, 4.89, -14.515], [2.202, 4.478, -14.44], [0.598, 6.462, -14.3], [-2.212, 2.855, -14.271], [-1.862, 6.388, -13.268], [-5.136, 2.932, -13.117], [-4.376, 6.199, -12.512], [-0.296, 1.79, -12.308], [0.111, 4.728, -12.19], [-3.053, 1.571, -12.077], [-2.94, 4.316, -12.083], [-4.657, 4.576, -10.448], [-1.704, 7.694, -10.404], [1.652, 4.657, -10.378], [-1.459, 4.618, -10.341], [-1.547, 1.569, -10.304], [-4.621, 6.142, -9.295], [-4.655, 3.081, -9.274], [-1.554, 6.162, -9.265], [1.557, 6.173, -9.242], [-1.51, 3.093, -9.209], [-3.093, 3.087, -8.189], [-3.091, 6.144, -8.187], [-0.008, 6.17, -8.184], [0.026, 3.082, -8.163], [-6.154, 3.086, -8.151], [-3.083, 1.548, -7.09], [0.006, 4.629, -7.085], [-3.086, 4.617, -7.083], [-3.084, 7.689, -7.083], [0.008, 1.545, -7.067], [-1.54, 4.619, -5.997], [-1.542, 7.694, -5.994], [-1.541, 1.546, -5.993], [1.54, 4.623, -5.989], [-4.615, 4.618, -5.983], [-4.618, 3.076, -4.897], [1.539, 3.082, -4.896], [1.539, 6.162, -4.9], [-1.54, 3.083, -4.9], [-1.539, 6.156, -4.901], [0.0, 6.157, -3.81], [-3.079, 3.079, -3.81], [-3.079, 6.157, -3.81], [0.0, 0.0, -3.81], [0.0, 3.079, -3.81], [-3.079, 1.539, -2.721], [-3.079, 4.618, -2.721], [-3.079, 7.696, -2.721], [0.0, 1.539, -2.721], [0.0, 4.618, -2.721], [1.539, 4.618, -1.633], [-1.539, 1.539, -1.633], [-1.539, 4.618, -1.633], [-1.539, 7.696, -1.633], [-4.618, 4.618, -1.633], [1.539, 6.157, -0.544], [-1.539, 3.079, -0.544], [-1.539, 6.157, -0.544], [-4.618, 3.079, -0.544], [1.539, 3.079, -0.544], [-3.079, 6.157, 0.544], [0.0, 0.0, 0.544], [0.0, 3.079, 0.544], [0.0, 6.157, 0.544], [-3.079, 3.079, 0.544], [-3.079, 7.696, 1.633], [0.0, 1.539, 1.633], [0.0, 4.618, 1.633], [-3.079, 1.539, 1.633], [-3.079, 4.618, 1.633], [-1.539, 4.618, 2.721], [-1.539, 7.696, 2.721], [-4.618, 4.618, 2.721], [1.539, 4.618, 2.721], [-1.539, 1.539, 2.721], [-1.539, 6.157, 3.81], [-4.618, 3.079, 3.81], [1.539, 3.079, 3.81], [1.539, 6.157, 3.81], [-1.539, 3.079, 3.81], [-0.0, 3.074, 4.904], [-0.003, 6.151, 4.904], [-3.08, 3.074, 4.893], [-3.075, 6.156, 4.9], [0.002, 0.007, 4.903], [-3.083, 4.607, 5.982], [-3.077, 1.539, 5.985], [-3.066, 7.703, 5.986], [-0.009, 4.607, 6.001], [-0.0, 1.543, 6.01], [1.552, 4.616, 7.059], [-1.524, 7.704, 7.083], [-4.601, 4.619, 7.09], [-1.566, 4.588, 7.089], [-1.557, 1.544, 7.09], [-1.554, 6.141, 8.122], [1.541, 6.15, 8.148], [-4.587, 6.177, 8.157], [-4.598, 3.089, 8.187], [-1.578, 3.053, 8.221], [-0.009, 6.032, 9.195], [0.032, 3.051, 9.23], [-0.005, 0.044, 9.245], [-3.052, 6.263, 9.29], [-3.121, 3.065, 9.438], [0.341, 1.566, 11.071], [-0.152, 4.477, 11.086], [-3.046, 7.865, 11.109], [-0.407, 7.284, 11.087], [-2.823, 4.992, 11.254], [-1.653, 2.466, 11.727], [-4.123, 3.183, 12.443], [1.571, 3.405, 12.701], [1.326, 6.163, 12.69], [-1.187, 6.232, 13.451], [-1.61, 3.735, 13.684], [0.15, 1.504, 13.874], [-2.87, 8.088, 13.945], [-2.377, 1.326, 14.968], [0.636, 4.893, 14.962], [-3.911, 3.34, 15.078], [-3.85, 5.908, 15.103], [-0.298, 0.142, 16.251], [-1.775, 7.306, 16.257], [-0.227, 2.722, 16.205], [-1.796, 4.722, 16.3], [1.846, 4.102, 17.42], [-4.339, 4.595, 17.456], [0.294, 6.143, 17.398], [-2.747, 2.543, 17.457], [-2.242, 6.002, 18.66], [-0.651, 3.978, 18.672], [-2.205, 8.575, 18.631], [-0.678, 1.396, 18.65], [-3.185, 3.803, 19.835], [-0.156, 7.378, 19.832], [1.428, 2.773, 19.792], [1.449, 5.361, 19.785], [-1.136, 2.651, 21.044], [-5.658, 3.706, 21.047], [-1.118, 5.236, 21.104], [-2.641, 7.272, 21.032]]}, "structure_relaxed_in_r2scan": {"lattice_angstrom": [[3.079, 6.157, 0.0], [-6.157, 3.079, 0.0], [-1.083, 2.198, 36.519]], "species": ["Ir", "Ir", "W", "Ir", "Ir", "W", "Si", "Ir", "Ir", "Ir", "Ir", "Si", "Si", "Si", "Si", "Si", "C", "C", "C", "C", "C", "Si", "Si", "Si", "Si", "Si", "C", "C", "C", "C", "C", "Si", "Si", "Si", "Si", "Si", "C", "C", "C", "C", "C", "Si", "Si", "Si", "Si", "Si", "C", "C", "C", "C", "C", "Si", "Si", "Si", "Si", "Si", "C", "C", "C", "C", "C", "Si", "Si", "Si", "Si", "Si", "C", "C", "C", "C", "C", "Si", "Si", "Si", "Si", "Si", "C", "C", "C", "C", "C", "Si", "Si", "Si", "Si", "Si", "C", "C", "C", "C", "C", "Si", "Si", "Si", "Si", "Si", "C", "C", "C", "C", "C", "Si", "Si", "Si", "Si", "Si", "Ir", "Ir", "Ir", "Ir", "Ir", "Si", "W", "W", "Ir", "W", "Ir", "Ir", "Ir", "Ir", "Ir", "W", "Ir", "Ir", "Ir", "W", "Ir", "Ir", "Ir", "W", "Ir", "Ir", "Ir", "W", "Ir", "Ir", "Ir", "W", "Ir", "Ir", "Ir", "W", "Ir"], "cartesian_positions_angstrom": [[-4.128, 4.893, -14.437], [2.097, 4.466, -14.394], [0.5, 6.447, -14.285], [-2.398, 2.86, -14.276], [-1.899, 6.332, -13.276], [-5.135, 2.854, -13.089], [-4.375, 6.232, -12.423], [-0.317, 1.773, -12.436], [0.136, 4.766, -12.159], [-3.071, 1.534, -12.071], [-2.98, 4.303, -12.053], [-4.659, 4.564, -10.41], [-1.736, 7.696, -10.372], [1.678, 4.654, -10.336], [-1.454, 4.613, -10.344], [-1.513, 1.581, -10.334], [-4.616, 6.135, -9.28], [-4.653, 3.078, -9.25], [-1.556, 6.151, -9.264], [1.57, 6.193, -9.25], [-1.494, 3.087, -9.222], [-3.078, 3.083, -8.187], [-3.085, 6.132, -8.174], [-0.002, 6.174, -8.192], [0.026, 3.079, -8.153], [-6.153, 3.09, -8.136], [-3.079, 1.545, -7.09], [0.012, 4.632, -7.087], [-3.078, 4.609, -7.074], [-3.084, 7.686, -7.081], [0.011, 1.546, -7.055], [-1.534, 4.618, -5.996], [-1.54, 7.693, -5.995], [-1.54, 1.545, -5.989], [1.541, 4.622, -5.988], [-4.611, 4.615, -5.978], [-4.617, 3.073, -4.897], [1.54, 3.081, -4.896], [1.539, 6.161, -4.898], [-1.538, 3.082, -4.899], [-1.538, 6.156, -4.902], [0.0, 6.157, -3.81], [-3.079, 3.079, -3.81], [-3.079, 6.157, -3.81], [0.0, 0.0, -3.81], [0.0, 3.079, -3.81], [-3.079, 1.539, -2.721], [-3.079, 4.618, -2.721], [-3.079, 7.696, -2.721], [0.0, 1.539, -2.721], [0.0, 4.618, -2.721], [1.539, 4.618, -1.633], [-1.539, 1.539, -1.633], [-1.539, 4.618, -1.633], [-1.539, 7.696, -1.633], [-4.618, 4.618, -1.633], [1.539, 6.157, -0.544], [-1.539, 3.079, -0.544], [-1.539, 6.157, -0.544], [-4.618, 3.079, -0.544], [1.539, 3.079, -0.544], [-3.079, 6.157, 0.544], [0.0, 0.0, 0.544], [0.0, 3.079, 0.544], [0.0, 6.157, 0.544], [-3.079, 3.079, 0.544], [-3.079, 7.696, 1.633], [0.0, 1.539, 1.633], [0.0, 4.618, 1.633], [-3.079, 1.539, 1.633], [-3.079, 4.618, 1.633], [-1.539, 4.618, 2.721], [-1.539, 7.696, 2.721], [-4.618, 4.618, 2.721], [1.539, 4.618, 2.721], [-1.539, 1.539, 2.721], [-1.539, 6.157, 3.81], [-4.618, 3.079, 3.81], [1.539, 3.079, 3.81], [1.539, 6.157, 3.81], [-1.539, 3.079, 3.81], [-0.001, 3.074, 4.904], [-0.004, 6.151, 4.902], [-3.081, 3.075, 4.894], [-3.075, 6.156, 4.898], [0.001, 0.006, 4.902], [-3.085, 4.608, 5.98], [-3.076, 1.537, 5.983], [-3.068, 7.701, 5.982], [-0.011, 4.608, 5.996], [-0.001, 1.542, 6.01], [1.548, 4.619, 7.053], [-1.524, 7.702, 7.076], [-4.601, 4.62, 7.092], [-1.569, 4.59, 7.086], [-1.558, 1.54, 7.093], [-1.555, 6.138, 8.126], [1.537, 6.139, 8.157], [-4.596, 6.186, 8.162], [-4.596, 3.087, 8.184], [-1.572, 3.055, 8.221], [-0.02, 6.031, 9.205], [0.019, 3.07, 9.238], [0.004, 0.035, 9.238], [-3.061, 6.298, 9.269], [-3.121, 3.036, 9.429], [0.341, 1.568, 11.075], [-0.228, 4.449, 11.177], [-2.964, 7.892, 11.135], [-0.321, 7.29, 11.096], [-2.867, 5.031, 11.233], [-1.627, 2.469, 11.786], [-4.083, 3.196, 12.433], [1.639, 3.415, 12.656], [1.361, 6.116, 12.716], [-1.146, 6.228, 13.382], [-1.511, 3.693, 13.764], [0.171, 1.486, 13.843], [-2.808, 8.102, 13.951], [-2.381, 1.336, 15.004], [0.656, 4.917, 14.974], [-3.901, 3.373, 15.055], [-3.83, 5.938, 15.08], [-0.292, 0.155, 16.25], [-1.768, 7.331, 16.25], [-0.234, 2.734, 16.144], [-1.79, 4.738, 16.285], [1.838, 4.119, 17.403], [-4.336, 4.606, 17.447], [0.297, 6.178, 17.365], [-2.726, 2.581, 17.455], [-2.26, 6.021, 18.626], [-0.638, 4.02, 18.646], [-2.21, 8.596, 18.595], [-0.661, 1.43, 18.607], [-3.184, 3.834, 19.815], [-0.162, 7.402, 19.789], [1.429, 2.815, 19.795], [1.449, 5.412, 19.748], [-1.135, 2.682, 21.003], [-5.659, 3.737, 20.995], [-1.135, 5.265, 21.062], [-2.649, 7.305, 20.952]]}}], "notes_on_the_results": {"notes": ["the search could add or remove atoms at the chemical potentials given, as if from a reservoir, and the interface energy includes what that gained; had the two crystals been their only source, with pure elements left over, the same cells would give 2.05 J/m², or less if those elements reacted in turn"]}, "run_times": ["structure search with the learned potential PET-MAD, 3 runs (143 to 224 atoms): 935 to 1,090 s each on 16 vCPUs (AMD EPYC, Intel Xeon).", "r²SCAN relaxation in our DFT code, 2 runs (143 to 224 atoms): 110 to 248 s each on 16 vCPUs (AMD EPYC).", "r²SCAN single point in our DFT code (224 atoms): 557 s on 16 vCPUs (AMD EPYC).", "r²SCAN single point in our DFT code (143 atoms): 122 s on 16 vCPUs (AMD EPYC)."]}